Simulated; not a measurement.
{"series": "The ions of RuHₙ(CO)3, in the gas", "what_changes": "the number of H ligands, n", "about": "These values are gathered from the members' own records, and the series may have further members that aren't given here. A pair of members is compared in the methods that have both. The methods disagree on it if two put it in opposite orders, each by more than any stated margin, and it's otherwise too close to tell if one is within that margin. Signs are counted likewise. A percentage is null where the mean size is within the margin. Agreement between methods doesn't show that they're right.", "quantities": [{"quantity": "the vertical ionisation energy, in eV", "methods_and_checks": ["Single points in PySCF, in a triple-zeta basis with diffuse functions (quadruple zeta for CCSD(T)), on ωB97X-D3(BJ) structures, with a shared spin–orbit shift and, unless the value is vertical, zero-point energy. A member may never have been made. The check that follows covers only the members that are marked as within it. On 24 measured vertical ionisation energies of transition metals' compounds (d⁰ and d¹⁰ halides and oxides, metallocenes and two carbonyls), ωB97M-V is off by a mean of 0.22 eV (2.3%), which passes the limit of 5% that was set beforehand, as do its trends."], "members": [{"member": "Ru(CO)3", "ωB97M-V": 7.92, "PBE0-D3(BJ)": 8.1, "r²SCAN-D4": 8.23, "B2GP-PLYP-D3(BJ)": 8.4, "CCSD(T)": 8.19}, {"member": "RuH(CO)3", "ωB97M-V": 8.87, "PBE0-D3(BJ)": 9.03, "r²SCAN-D4": 9.21, "B2GP-PLYP-D3(BJ)": 9.12, "CCSD(T)": 8.92}, {"member": "RuH2(CO)3", "ωB97M-V": 9.24, "PBE0-D3(BJ)": 9.38, "r²SCAN-D4": 9.5, "B2GP-PLYP-D3(BJ)": 9.51, "CCSD(T)": 9.35}], "agreement": {"margin": 0.05, "all methods": {"on_each_member's_sign": {"agree": 3, "disagree": 0}, "on_each_pair's_order": {"agree": 3, "disagree": 0}}, "PBE0-D3(BJ) against ωB97M-V": {"on_each_member's_sign": {"agree": 3, "disagree": 0}, "on_each_pair's_order": {"agree": 3, "disagree": 0}, "mean_difference": 0.16, "mean_absolute_difference_as_percent_of_the_mean_size": 1.8, "mean_absolute_difference_in_changes_between_members_as_percent_of_their_mean_size": 3.0}, "r²SCAN-D4 against ωB97M-V": {"on_each_member's_sign": {"agree": 3, "disagree": 0}, "on_each_pair's_order": {"agree": 3, "disagree": 0}, "mean_difference": 0.303, "mean_absolute_difference_as_percent_of_the_mean_size": 3.5, "mean_absolute_difference_in_changes_between_members_as_percent_of_their_mean_size": 6.1}, "B2GP-PLYP-D3(BJ) against ωB97M-V": {"on_each_member's_sign": {"agree": 3, "disagree": 0}, "on_each_pair's_order": {"agree": 3, "disagree": 0}, "mean_difference": 0.333, "mean_absolute_difference_as_percent_of_the_mean_size": 3.8, "mean_absolute_difference_in_changes_between_members_as_percent_of_their_mean_size": 17.4}, "CCSD(T) against ωB97M-V": {"on_each_member's_sign": {"agree": 3, "disagree": 0}, "on_each_pair's_order": {"agree": 3, "disagree": 0}, "mean_difference": 0.143, "mean_absolute_difference_as_percent_of_the_mean_size": 1.7, "mean_absolute_difference_in_changes_between_members_as_percent_of_their_mean_size": 16.7}}}, {"quantity": "the adiabatic ionisation energy, in eV", "methods_and_checks": ["Single points in PySCF, in a triple-zeta basis with diffuse functions (quadruple zeta for CCSD(T)), on ωB97X-D3(BJ) structures, with a shared spin–orbit shift and, unless the value is vertical, zero-point energy. A member may never have been made. Each ion has the lowest form that any start reached. Other isomers weren't searched for, and may lie lower. The check that follows covers only the members that are marked as within it. On 23 measured adiabatic ionisation energies of transition metals' compounds (small oxides, carbonyls, Cp compounds and three monofluorides), ωB97M-V is off by a mean of 0.22 eV (2.9%), which passes the limit of 5% that was set beforehand, as do its trends."], "members": [{"member": "Ru(CO)3", "note": "ωB97M-V is 0.38 eV from CCSD(T) for this value, so the main value is unsure.", "ωB97M-V": 7.16, "PBE0-D3(BJ)": 7.47, "r²SCAN-D4": 7.69, "B2GP-PLYP-D3(BJ)": 7.8, "CCSD(T)": 7.53}, {"member": "RuH(CO)3", "ωB97M-V": 7.2, "PBE0-D3(BJ)": 7.35, "r²SCAN-D4": 7.43, "B2GP-PLYP-D3(BJ)": 7.29, "CCSD(T)": 7.17}, {"member": "RuH2(CO)3", "note": "RuH2(CO)3⁺ has 1 new H–H contact at a bonding distance (0.80 Å). So this value isn't comparable with an intact ion's.", "ωB97M-V": 7.67, "PBE0-D3(BJ)": 7.83, "r²SCAN-D4": 8.07, "B2GP-PLYP-D3(BJ)": 7.98, "CCSD(T)": 7.88}], "agreement": {"margin": 0.05, "all methods": {"on_each_member's_sign": {"agree": 3, "disagree": 0}, "on_each_pair's_order": {"agree": 2, "disagree": 0, "too_close_to_tell": 1}}, "PBE0-D3(BJ) against ωB97M-V": {"on_each_member's_sign": {"agree": 3, "disagree": 0}, "on_each_pair's_order": {"agree": 2, "disagree": 0, "too_close_to_tell": 1}, "mean_difference": 0.207, "mean_absolute_difference_as_percent_of_the_mean_size": 2.8, "mean_absolute_difference_in_changes_between_members_as_percent_of_their_mean_size": 31.4}, "r²SCAN-D4 against ωB97M-V": {"on_each_member's_sign": {"agree": 3, "disagree": 0}, "on_each_pair's_order": {"agree": 2, "disagree": 0, "too_close_to_tell": 1}, "mean_difference": 0.387, "mean_absolute_difference_as_percent_of_the_mean_size": 5.3, "mean_absolute_difference_in_changes_between_members_as_percent_of_their_mean_size": 58.8}, "B2GP-PLYP-D3(BJ) against ωB97M-V": {"on_each_member's_sign": {"agree": 3, "disagree": 0}, "on_each_pair's_order": {"agree": 2, "disagree": 0, "too_close_to_tell": 1}, "mean_difference": 0.347, "mean_absolute_difference_as_percent_of_the_mean_size": 4.7, "mean_absolute_difference_in_changes_between_members_as_percent_of_their_mean_size": 107.8}, "CCSD(T) against ωB97M-V": {"on_each_member's_sign": {"agree": 3, "disagree": 0}, "on_each_pair's_order": {"agree": 2, "disagree": 0, "too_close_to_tell": 1}, "mean_difference": 0.183, "mean_absolute_difference_as_percent_of_the_mean_size": 2.8, "mean_absolute_difference_in_changes_between_members_as_percent_of_their_mean_size": 78.4}}}, {"quantity": "the adiabatic electron affinity, in eV", "methods_and_checks": ["Single points in PySCF, in a triple-zeta basis with diffuse functions (quadruple zeta for CCSD(T)), on ωB97X-D3(BJ) structures, with a shared spin–orbit shift and, unless the value is vertical, zero-point energy. A member may never have been made. Each ion has the lowest form that any start reached. Other isomers weren't searched for, and may lie lower. The check that follows covers only the members that are marked as within it. On 36 measured adiabatic electron affinities of transition metals' compounds (mostly oxides and carbonyls, with only two halides), ωB97M-V is off by a mean of 0.20 eV (9.8%), which passes the limit of 12% that was set beforehand, as do its trends."], "members": [{"member": "Ru(CO)3", "ωB97M-V": 1.58, "PBE0-D3(BJ)": 1.81, "r²SCAN-D4": 2.0, "B2GP-PLYP-D3(BJ)": 1.99, "CCSD(T)": 1.79}, {"member": "RuH(CO)3", "note": "ωB97M-V is 0.41 eV from CCSD(T) for this value, so the main value is unsure.", "ωB97M-V": 1.95, "PBE0-D3(BJ)": 2.2, "r²SCAN-D4": 2.41, "B2GP-PLYP-D3(BJ)": 2.67, "CCSD(T)": 2.36}, {"member": "RuH2(CO)3", "ωB97M-V": 1.54, "PBE0-D3(BJ)": 1.74, "r²SCAN-D4": 1.88, "B2GP-PLYP-D3(BJ)": 1.77, "CCSD(T)": 1.66}], "agreement": {"margin": 0.05, "all methods": {"on_each_member's_sign": {"agree": 3, "disagree": 0}, "on_each_pair's_order": {"agree": 2, "disagree": 0, "too_close_to_tell": 1}}, "PBE0-D3(BJ) against ωB97M-V": {"on_each_member's_sign": {"agree": 3, "disagree": 0}, "on_each_pair's_order": {"agree": 2, "disagree": 0, "too_close_to_tell": 1}, "mean_difference": 0.227, "mean_absolute_difference_as_percent_of_the_mean_size": 13.4, "mean_absolute_difference_in_changes_between_members_as_percent_of_their_mean_size": 12.2}, "r²SCAN-D4 against ωB97M-V": {"on_each_member's_sign": {"agree": 3, "disagree": 0}, "on_each_pair's_order": {"agree": 2, "disagree": 0, "too_close_to_tell": 1}, "mean_difference": 0.407, "mean_absolute_difference_as_percent_of_the_mean_size": 24.1, "mean_absolute_difference_in_changes_between_members_as_percent_of_their_mean_size": 29.3}, "B2GP-PLYP-D3(BJ) against ωB97M-V": {"on_each_member's_sign": {"agree": 3, "disagree": 0}, "on_each_pair's_order": {"agree": 2, "disagree": 0, "too_close_to_tell": 1}, "mean_difference": 0.453, "mean_absolute_difference_as_percent_of_the_mean_size": 26.8, "mean_absolute_difference_in_changes_between_members_as_percent_of_their_mean_size": 119.5}, "CCSD(T) against ωB97M-V": {"on_each_member's_sign": {"agree": 3, "disagree": 0}, "on_each_pair's_order": {"agree": 2, "disagree": 0, "too_close_to_tell": 1}, "mean_difference": 0.247, "mean_absolute_difference_as_percent_of_the_mean_size": 14.6, "mean_absolute_difference_in_changes_between_members_as_percent_of_their_mean_size": 70.7}}}, {"quantity": "the peak of the total cross section for ionisation by electrons, in Å²", "methods_and_checks": ["The binary-encounter-Bethe (BEB) model, on PySCF's Hartree–Fock orbitals with its threshold moved to DFT's ionisation energy, or on G₀W₀'s levels from ωB97X-D3(BJ). Both have core potentials beyond Ne. On 1 measured peak cross section of a transition metal's compound, BEB on Hartree–Fock's levels is off by 0.30 Å² (2.0%), but that is too few to judge."], "members": [{"member": "Ru(CO)3", "BEB on Hartree–Fock's levels": 13.4, "BEB on G₀W₀'s levels": 15.7}, {"member": "RuH(CO)3", "BEB on Hartree–Fock's levels": 13.0, "BEB on G₀W₀'s levels": 15.5}, {"member": "RuH2(CO)3", "BEB on Hartree–Fock's levels": 13.4, "BEB on G₀W₀'s levels": 15.7}], "agreement": {"BEB on G₀W₀'s levels against BEB on Hartree–Fock's levels": {"on_each_member's_sign": {"agree": 3, "disagree": 0}, "on_each_pair's_order": {"agree": 2, "disagree": 0, "too_close_to_tell": 1}, "mean_difference": 2.37, "mean_absolute_difference_as_percent_of_the_mean_size": 17.8, "mean_absolute_difference_in_changes_between_members_as_percent_of_their_mean_size": 50.0}}}, {"quantity": "the mean static electronic polarisability, in Å³", "methods_and_checks": ["ωB97M-V without its VV10 term, in PySCF, with all electrons in x2c-TZVPPall and diffuse functions. The polarisability is the electronic part alone, from the dipole in small static fields. The check that follows covers only the members that are marked as within it. On 16 measured polarisabilities (of hydrides, halides, three metallocenes and OsO4), ωB97M-V is off by a mean of 0.31 Å³ (3.6%), which passes the limit of 6% that was set beforehand, as do its trends."], "members": [{"member": "Ru(CO)3", "ωB97M-V": 12.8}, {"member": "RuH(CO)3", "ωB97M-V": 12.6}, {"member": "RuH2(CO)3", "ωB97M-V": 12.5}]}]}